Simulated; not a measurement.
{"material": "amorphous SiO₂/largely crystalline HfO₂ with an oxide layer of 50% Ge and 50% Mo", "family": "dipole layers between amorphous silica and largely crystalline hafnia", "design": {"dopant": "Mo", "codopant": "Ge", "share": 50}, "added_cations_1e14_per_cm2": {"Ge": 3.63, "Mo": 3.63}, "method": "Learned potentials made this structure. NEP89 quenched the two films, and PET-MAD relaxed them, and then, with every mass set to 25 u, melted the middle of the stack at 5000 K, held it at 3200 K for 4.5 ps, cooled it to 1400 K in 9 ps and then to 100 K, and relaxed it. r²SCAN at 500 eV (PAW, Γ point, dipole correction) then relaxed it for up to 12 steps, towards 0.12 eV/Å. Atoms tagged 0 stayed where the potentials put them, and those tagged 2 moved as one body. The undoped stacks' and crystalline oxides' values were calculated beforehand in the DFT code, with the same PAW files. A threshold shift is the vacuum step of a blank, which is the same stack with a layer of HfO₂, less this stack's.", "check_against_measurements": "This method missed its check: for six elements, differences between mean shifts were 0.32 V off, where 0.25 was allowed and predicting no change gives 0.44. That supports a large change's direction, and not its size. The other quantities are unchecked. No measured shift was compared for Ge. No measured shift was compared for Mo.", "limits": "There is no silicon channel, gate metal or fixed charge, and the layer was put at the interface by hand. The potentials have no explicit long-range electrostatics. PET-MAD's energies favour large dipoles more than r²SCAN's do, so it probably exaggerates differences between layers. The slab's free faces can set its gap. The melt's height is fixed by an assumed volume for each oxide, which the added thickness mostly repeats.", "note": "This is one small glass. Its step scatters from glass to glass by 0.6 to 1.2 V, depending on the layer, so only the mean of many is a prediction. A state's shares are as the DFT code divides it among the atoms, and another division would give other shares.", "zero_of_the_shifts": "The blank only adds HfO₂ to HfO₂, which should shift nothing, yet its vacuum step lies 0.26 ± 0.05 V from that of the stack with no layer, for an unknown cause. So the zero of these shifts is unsure by about that much, and those from the blank were mostly more negative than the measured ones.", "threshold_shift_of_all_cells_V": {"mean": -0.362, "standard_error": 0.067, "cells": 127, "mean_from_the_stack_with_no_layer": -0.097}, "r2SCAN": {"vacuum_step_hafnia_less_silica_eV": -0.867, "slab_gap_eV": 1.452, "highest_filled_state_shares": {"O": 0.94, "Si": 0.0, "Hf": 0.06, "Ge": 0.0, "Mo": 0.0}, "lowest_empty_state_shares": {"O": 0.35, "Si": 0.0, "Hf": 0.02, "Ge": 0.03, "Mo": 0.61}, "threshold_shift_V": -0.726, "largest_force_left_eV_per_angstrom": 0.082, "dopants": {"Ge": {"effective_coordination_number": 4.31, "oxygen_bond_angstrom": 1.774, "share_of_its_oxygens_on_Si": 0.5, "share_of_its_oxygens_on_Hf": 0.39}, "Mo": {"effective_coordination_number": 4.09, "oxygen_bond_angstrom": 1.804, "share_of_its_oxygens_on_Si": 0.18, "share_of_its_oxygens_on_Hf": 0.35}}, "Si_O_Si_bridges": 41, "oxygens_on_one_Si": 14, "O_O_bonds": 0}, "structure_from_the_learned_potentials": {"cell_angstrom": [10.5, 10.5, 30.0], "elements": "O O O Si O Si O Si O O O Si Si O Si O Si O O Si O O O Si Si O O O Si Si O Si O Si O Si O Si O Si O O Si O Si O O O O Si O O O O O O O O O O Si O Si O Si O O O O O Si O O O O O Hf O Hf Hf Hf Hf O O O O Hf O O Hf O O Hf O O Hf O O Hf O O O Hf O O O O Hf O Hf Hf O O O Hf O Hf O Hf O Hf O O Hf O O O O O O O O O O Hf Hf O Hf O Hf O O Hf O O Ge Ge O O Mo O O Mo Mo O Ge O O O O O O O O O O O O Ge Mo O O", "tags": "0001011001011100000101101101110001101010100110110100101011000011010100011111211122112121222222122211211121212212221112121112222121121121221221121111111111111111111111111111", "positions_angstrom": [[5.747, 2.725, 7.738], [1.735, 3.892, 5.77], [0.318, 4.396, 7.916], [5.976, 3.413, 9.156], [6.294, 5.914, 7.598], [5.853, 6.521, 11.371], [2.094, 4.438, 10.057], [0.259, 4.372, 6.289], [9.318, 0.576, 5.508], [6.895, 6.27, 10.13], [5.131, 6.697, 5.502], [3.081, 9.874, 11.511], [0.557, 4.775, 9.497], [1.858, 0.419, 11.271], [8.843, 1.992, 6.168], [10.344, 5.91, 5.885], [7.461, 5.685, 8.7], [9.013, 8.357, 6.148], [1.593, 8.544, 7.872], [6.972, 9.081, 10.814], [6.5, 4.325, 5.547], [6.076, 9.137, 9.426], [10.144, 10.079, 12.373], [5.953, 2.95, 6.149], [1.398, 7.576, 9.217], [6.113, 8.071, 11.764], [3.918, 0.04, 8.735], [2.781, 8.947, 12.833], [9.759, 3.578, 12.137], [4.491, 9.036, 9.02], [9.634, 3.344, 5.678], [9.035, 6.769, 6.35], [1.346, 0.962, 8.54], [3.456, 5.362, 9.902], [6.086, 5.699, 12.762], [6.416, 5.857, 5.969], [0.882, 8.515, 10.469], [2.049, 9.017, 6.389], [4.682, 4.407, 9.376], [10.226, 0.905, 8.571], [10.022, 4.107, 10.585], [4.352, 7.884, 7.841], [3.193, 3.701, 6.498], [0.3, 6.383, 9.447], [10.046, 6.152, 14.005], [0.735, 9.336, 5.532], [3.544, 8.805, 10.35], [6.835, 5.868, 16.794], [9.304, 1.963, 7.737], [7.134, 2.787, 13.743], [8.743, 6.346, 7.922], [9.842, 10.011, 7.844], [2.738, 6.64, 9.176], [4.4, 3.028, 5.584], [7.064, 0.051, 11.49], [3.531, 5.275, 6.979], [4.297, 6.164, 11.056], [5.952, 2.267, 10.25], [7.236, 1.981, 5.833], [2.794, 10.474, 6.497], [9.833, 9.723, 6.244], [7.792, 6.409, 5.394], [0.302, 0.812, 11.53], [8.228, 3.169, 12.588], [3.943, 6.858, 6.605], [9.924, 0.957, 10.152], [7.516, 4.09, 9.017], [8.498, 8.531, 10.652], [2.828, 7.73, 5.791], [3.059, 2.506, 7.62], [2.815, 0.906, 7.849], [3.598, 4.495, 13.229], [8.428, 3.454, 16.751], [0.747, 2.634, 18.924], [5.815, 2.27, 12.973], [2.742, 5.431, 20.259], [0.637, 5.58, 24.175], [2.273, 4.682, 17.653], [0.492, 9.717, 16.554], [0.505, 1.285, 20.481], [2.388, 8.244, 23.07], [7.636, 5.58, 24.175], [5.97, 8.101, 20.882], [2.224, 8.055, 16.21], [7.638, 6.833, 22.592], [5.849, 2.631, 20.958], [9.386, 8.244, 23.073], [6.1, 0.21, 20.449], [7.635, 4.109, 22.788], [5.883, 2.993, 23.077], [0.636, 9.359, 22.788], [9.385, 4.432, 24.602], [7.638, 0.328, 24.181], [7.634, 1.582, 22.6], [4.009, 7.01, 14.252], [0.636, 0.327, 24.182], [5.891, 9.681, 24.603], [2.386, 4.43, 24.605], [2.569, 9.269, 19.297], [1.302, 7.517, 18.686], [7.639, 9.361, 22.784], [5.813, 5.592, 20.271], [7.546, 6.669, 20.376], [8.18, 2.113, 18.721], [5.881, 1.625, 24.554], [8.738, 6.332, 14.989], [2.384, 6.873, 24.543], [9.411, 3.853, 18.75], [5.886, 6.875, 24.545], [4.135, 5.58, 24.173], [7.856, 1.306, 16.834], [4.133, 4.107, 22.785], [9.384, 9.679, 24.606], [9.388, 1.623, 24.554], [0.737, 6.735, 20.464], [9.435, 7.539, 20.845], [5.848, 9.34, 19.036], [2.384, 1.62, 24.556], [1.037, 6.314, 16.986], [5.884, 4.434, 24.599], [4.227, 1.531, 20.435], [0.434, 4.868, 19.856], [9.85, 5.512, 17.522], [2.384, 2.99, 23.08], [0.636, 6.832, 22.59], [4.136, 6.833, 22.59], [2.389, 9.678, 24.601], [7.356, 8.451, 15.889], [9.389, 6.873, 24.547], [9.533, 0.438, 16.472], [9.944, 7.984, 16.721], [0.636, 1.58, 22.598], [2.368, 8.015, 20.968], [2.362, 2.799, 20.969], [9.384, 2.992, 23.079], [4.287, 6.671, 20.491], [4.133, 1.581, 22.598], [5.889, 8.244, 23.071], [8.245, 4.991, 19.728], [4.138, 0.327, 24.181], [4.141, 9.36, 22.787], [9.423, 2.746, 20.96], [7.754, 1.418, 20.539], [0.636, 4.107, 22.788], [10.131, 4.757, 13.167], [2.006, 3.925, 19.549], [5.78, 1.224, 11.606], [3.638, 2.986, 18.898], [9.363, 0.198, 20.451], [4.712, 5.413, 14.058], [6.74, 10.416, 17.651], [4.275, 4.875, 15.845], [3.809, 3.524, 17.068], [8.176, 7.236, 16.67], [7.523, 1.752, 14.888], [9.994, 8.518, 11.587], [4.323, 0.348, 11.805], [1.673, 10.175, 14.952], [4.358, 9.649, 15.185], [7.533, 7.707, 18.5], [0.162, 2.229, 12.306], [1.199, 10.27, 18.25], [5.711, 3.149, 17.127], [4.221, 7.994, 18.918], [2.301, 0.25, 20.66], [0.826, 6.179, 14.989], [4.15, 0.048, 18.931], [3.147, 2.284, 16.183], [6.934, 4.208, 16.362], [2.948, 8.893, 14.712], [6.528, 4.117, 14.612], [10.05, 7.34, 12.862]]}, "structure_after_r2SCAN": {"cell_angstrom": [10.5, 10.5, 30.0], "elements": "O O O Si O Si O Si O O O Si Si O Si O Si O O Si O O O Si Si O O O Si Si O Si O Si O Si O Si O Si O O Si O Si O O O O Si O O O O O O O O O O Si O Si O Si O O O O O Si O O O O O Hf O Hf Hf Hf Hf O O O O Hf O O Hf O O Hf O O Hf O O Hf O O O Hf O O O O Hf O Hf Hf O O O Hf O Hf O Hf O Hf O O Hf O O O O O O O O O O Hf Hf O Hf O Hf O O Hf O O Ge Ge O O Mo O O Mo Mo O Ge O O O O O O O O O O O O Ge Mo O O", "tags": "0001011001011100000101101101110001101010100110110100101011000011010100011111211122112121222222122211211121212212221112121112222121121121221221121111111111111111111111111111", "positions_angstrom": [[5.747, 2.725, 7.738], [1.735, 3.892, 5.77], [0.318, 4.396, 7.916], [5.985, 3.421, 9.152], [6.294, 5.914, 7.598], [5.948, 6.572, 11.351], [2.179, 4.466, 10.022], [0.259, 4.372, 6.289], [9.318, 0.576, 5.508], [6.944, 6.341, 10.086], [5.131, 6.697, 5.502], [3.236, 9.908, 11.485], [0.647, 4.793, 9.46], [1.978, 0.381, 11.196], [8.843, 1.992, 6.168], [10.344, 5.91, 5.885], [7.461, 5.685, 8.7], [9.013, 8.357, 6.148], [1.593, 8.544, 7.872], [7.056, 9.109, 10.759], [6.5, 4.325, 5.547], [6.169, 9.168, 9.353], [10.276, 10.065, 12.365], [5.953, 2.95, 6.149], [1.45, 7.587, 9.21], [6.162, 8.135, 11.716], [3.918, 0.04, 8.735], [2.96, 8.956, 12.792], [10.035, 3.568, 12.073], [4.569, 9.057, 8.991], [9.634, 3.344, 5.678], [9.035, 6.769, 6.35], [1.346, 0.962, 8.54], [3.532, 5.401, 9.93], [6.397, 5.733, 12.663], [6.416, 5.857, 5.969], [0.953, 8.552, 10.421], [2.049, 9.017, 6.389], [4.732, 4.456, 9.354], [10.226, 0.905, 8.571], [10.15, 4.092, 10.527], [4.352, 7.884, 7.841], [3.193, 3.701, 6.498], [0.365, 6.392, 9.411], [10.554, 6.118, 13.873], [0.735, 9.336, 5.532], [3.716, 8.819, 10.367], [7.538, 5.881, 16.747], [9.304, 1.963, 7.737], [7.491, 2.797, 13.641], [8.743, 6.346, 7.922], [9.842, 10.011, 7.844], [2.814, 6.696, 9.243], [4.4, 3.028, 5.584], [7.162, 0.087, 11.41], [3.531, 5.275, 6.979], [4.393, 6.148, 11.111], [5.921, 2.294, 10.258], [7.236, 1.981, 5.833], [2.794, 10.474, 6.497], [9.833, 9.723, 6.244], [7.792, 6.409, 5.394], [0.431, 0.778, 11.491], [8.492, 3.205, 12.433], [3.943, 6.858, 6.605], [9.973, 0.931, 10.161], [7.516, 4.09, 9.017], [8.579, 8.531, 10.664], [2.828, 7.73, 5.791], [3.059, 2.506, 7.62], [2.815, 0.906, 7.849], [3.968, 4.479, 13.399], [9.158, 3.449, 16.499], [1.578, 2.568, 18.648], [6.1, 2.296, 12.988], [3.587, 5.332, 19.959], [1.496, 5.465, 23.902], [3.03, 4.63, 17.417], [1.163, 9.704, 16.547], [1.354, 1.143, 20.179], [3.247, 8.13, 22.798], [8.494, 5.466, 23.902], [6.781, 8.009, 20.631], [2.874, 8.149, 16.107], [8.496, 6.718, 22.319], [6.683, 2.542, 20.677], [10.245, 8.129, 22.801], [6.904, 0.114, 20.215], [8.493, 3.994, 22.515], [6.742, 2.878, 22.805], [1.494, 9.244, 22.515], [10.243, 4.318, 24.33], [8.496, 0.213, 23.908], [8.493, 1.467, 22.327], [4.417, 7.081, 14.137], [1.495, 0.212, 23.909], [6.75, 9.566, 24.33], [3.245, 4.316, 24.332], [3.368, 9.2, 19.082], [2.043, 7.479, 18.433], [8.498, 9.247, 22.511], [6.65, 5.53, 19.906], [8.366, 6.605, 20.147], [8.976, 2.062, 18.463], [6.74, 1.51, 24.281], [9.314, 6.225, 14.932], [3.243, 6.758, 24.27], [10.224, 3.769, 18.532], [6.745, 6.761, 24.272], [4.994, 5.466, 23.901], [8.546, 1.3, 16.602], [4.991, 3.992, 22.512], [10.243, 9.564, 24.333], [10.246, 1.508, 24.281], [1.542, 6.654, 20.215], [10.27, 7.484, 20.587], [6.628, 9.262, 18.797], [3.242, 1.506, 24.283], [1.789, 6.276, 16.739], [6.742, 4.32, 24.327], [5.083, 1.42, 20.198], [1.24, 4.771, 19.692], [10.71, 5.397, 17.315], [3.243, 2.875, 22.807], [1.494, 6.717, 22.317], [4.995, 6.718, 22.317], [3.247, 9.564, 24.328], [8.005, 8.47, 15.684], [10.247, 6.759, 24.274], [10.208, 0.386, 16.27], [10.608, 7.95, 16.541], [1.495, 1.466, 22.325], [3.207, 7.904, 20.691], [3.186, 2.695, 20.7], [10.243, 2.878, 22.806], [5.12, 6.58, 20.214], [4.992, 1.467, 22.325], [6.748, 8.13, 22.798], [9.115, 4.954, 19.512], [4.997, 0.213, 23.908], [4.999, 9.246, 22.514], [10.27, 2.628, 20.66], [8.598, 1.303, 20.276], [1.495, 3.992, 22.515], [10.553, 4.69, 13.099], [2.779, 3.842, 19.336], [5.901, 1.262, 11.629], [4.44, 2.859, 18.639], [10.18, 0.087, 20.2], [5.13, 5.478, 14.058], [7.477, 10.408, 17.437], [5.007, 5.076, 15.872], [4.585, 3.506, 16.914], [8.836, 7.282, 16.497], [8.018, 1.746, 14.707], [10.1, 8.521, 11.556], [4.422, 0.431, 11.852], [2.318, 10.335, 14.998], [4.986, 9.734, 14.82], [8.3, 7.749, 18.31], [0.403, 2.206, 12.239], [1.832, 10.275, 18.273], [6.456, 3.196, 16.92], [5.015, 7.918, 18.656], [3.172, 0.136, 20.477], [1.416, 6.26, 14.732], [4.932, -0.03, 18.669], [3.985, 2.353, 15.871], [7.691, 4.272, 16.174], [3.496, 9.013, 14.58], [7.06, 4.18, 14.494], [10.317, 7.262, 12.715]]}, "run_times": ["melt and quench of 2 cells with the learned potential PET-MAD, 64 runs (172 atoms): 2,213 to 8,244 s each on 4 vCPUs (AMD EPYC, Intel Xeon).", "r²SCAN relaxation, 128 runs (172 atoms): 115 to 1,035 s each on 16 vCPUs (AMD EPYC, Intel Xeon).", "HSE06 single point, 4 runs (172 atoms): 483 to 725 s each on 16 vCPUs (AMD EPYC, Intel Xeon)."]}